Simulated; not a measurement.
{"film": "amorphous In–Ga–Zn oxide (In:Ga:Zn = 3:2:1)", "defect": "one added H", "method": "Plane-wave PAW DFT in VASP 6.6.1, with the potentials In_d, Ga_d_GW, Zn, O and H, at 450 eV, in a periodic amorphous cell of about 72 metal atoms, made self-consistent at the one k-point (¼, ¼, ¼). Each run begins with a rough one in PBEsol, which in a charged cell gives a BRMIX warning, as it starts from neutral atoms. Every run is a single point at a structure that r²SCAN relaxed in our DFT code, in a cell that a learned potential had quenched. A defect's structure is a minimum from a search about one site. It needn't be the lowest there, nor its charge the stable one. The cell has one defect for about 100 O, and a uniform background cancels any charge. Its O are matched to the perfect film's by the least movement, which also names any vacant site, and a distance from the defect is from the nearest of that site and its H. r²SCAN and LAK are meta-GGAs, and HSE06 is a screened hybrid. A shift is a core electron's binding energy, as XPS sees it, less its element's mean in the perfect cell. An initial-state shift has no hole, and is that of the depth of r²SCAN's 1s level, for the metals too. A shift with the hole comes from the cost in total energy of taking an electron from one atom's O 1s, In 3d, Ga 2p or Zn 2p shell and out of the cell, while the valence electrons relax, without spin, and the atoms and the other core electrons are held. That cost less the 1s level's depth is set against its mean over eight O, or two atoms of that metal, drawn at random from the perfect cell, and the difference is added to the initial-state shift. A defect's cell is aligned with the perfect one on the levels of the half of the atoms that lie furthest from the defect. The atoms described are any hydroxyl's O, the nearest metal to any H on metal and, where electrons are trapped, the nearby metal or pair of metals whose spheres gain most s electrons in r²SCAN. Beside an H, those must also match the metals that hold the electrons in our DFT code. If that leaves no O or no metal, the most changed one is added, which is that within 4 Å whose 1s level the defect moves most, up or down. In, Ga and Zn count as bonded to O within 2.65, 2.35 and 2.5 Å, and to H within 2.45, 2.2 and 2.25, and H to O within 1.3.", "film's_making": "The film is modelled by 8 cubic, periodic and stoichiometric cells of 174 atoms, with no surface and no hydrogen of their own. A learned potential cooled each from a melt, at 10 K/ps from 1,900 to 700 K, at no pressure. r²SCAN relaxed the cells to zero pressure, though a cube keeps a shear stress of about 1 GPa, and aged them: it put a vacancy (neutral, and +2) or a proton at each O, or a hydride beside each metal atom, relaxed, undid that and relaxed again, and kept any form that was over 0.04 eV lower with no O–O or metal–metal bond. A wider search can still find lower ones. A sputtered or ALD film isn't made so, and its structure may differ.", "known_errors": "An initial-state shift can have the wrong sign beside a defect: in our first 450 or so defects, r²SCAN's hole added 0.4 to 1.0 eV at a hydroxyl, and took 0.3 to 1.0 eV from a metal with trapped electrons, 0.2 ± 0.1 from a hydride's metal and 0.1 ± 0.2 from an O beside a vacancy. Beside a charged defect that was alone, with no free carriers, the shifts would be roughly 0.2 eV higher for each positive charge and lower for each negative one, which can be 100% of them, and that isn't added. The few drawn atoms leave the zero of the shifts with a hole unsure by about 0.04 eV, or 8% of a shift of 0.5 eV. In five defects' cells, a cutoff of 600 eV or four k-points moved r²SCAN's shifts by at most 0.01 eV, or 2% of their mean size. Between gases, such shifts were within about 5% of those of PySCF with all electrons, though each metal had only two or three gases. No larger cell was tried, and no second code has repeated a film.", "lab_check": "Against hydroxyls' measured O 1s shifts in eight crystalline hydroxides and oxyhydroxides, r²SCAN's were 14% (0.16 eV) off on average, mostly too small, which passes our bar of 25%. LAK's and HSE06's were 12% off. In amorphous InGaZnO₄, ZnGa₂O₄ and ZnAl₂O₄, seven separations of O 1s from a metal's line, less the same in that metal's own oxide, were 92% (0.23 eV) off in r²SCAN, which misses that bar, though the sources themselves scatter by 0.1 to 0.3 eV. The shifts of metal–metal bonds in GaSe and InSe had the right sign and were 33% too small, but are too few for a test. No shift at a vacancy or a hydride was checked.", "series": "XPS shifts: added H atoms in amorphous In–Ga–Zn oxide (In:Ga:Zn = 3:2:1)", "cell": {"name": "cell 3, site 141", "atoms_with_no_defect": "In36 Ga24 Zn12 O102", "side_Å": 12.99, "film's_density_g/cm³": 6.15}, "charge": "+1", "hydrogen_is": "a hydroxyl", "atoms_within_4_Å_of_the_defect_or_described_below,_by_their_numbers_in_this_cell,_xyz_in_Å": "H 174: 0.00 0.00 0.00; O 149: -0.14 0.84 0.50; O 146: 0.43 -1.07 -1.23; Ga 49: 2.15 -0.78 -0.58; O 141: -2.19 -0.52 -1.02; O 148: 2.05 -0.83 1.30; Ga 53: -0.90 -0.32 -2.38; Ga 58: -0.01 2.50 -0.65; In 16: -2.22 0.93 1.10; O 97: -0.58 1.50 -2.21; In 18: 1.24 1.47 2.12; In 26: -1.73 -2.36 0.08; O 136: 0.03 -2.80 1.15; O 152: 0.32 -0.11 3.20; Ga 57: 0.66 -1.82 2.59; O 160: -2.54 -1.15 1.65; O 96: -1.81 2.77 -0.03; O 122: 2.99 0.73 -1.26; O 140: 1.14 3.13 0.69; Zn 62: 0.82 -3.01 -1.70; O 92: 2.78 -2.40 -1.20", "atoms": [{"line": "O 1s of atom 149", "is": "a hydroxyl's O", "neighbours_(and_how_many_O_each_metal_has)": "Ga at 2.02 Å (5 O), In at 2.17 Å (6 O), In at 2.21 Å (6 O); H at 0.994 Å", "from_the_defect_Å": 0.99, "in_the_perfect_film": "Ga at 1.91 Å (5 O), In at 2.08 Å (5 O), In at 2.12 Å (6 O)", "moved_from_there_Å": 0.14, "initial-state_shift_in_r²SCAN_eV": 1.32, "of_which_the_change_from_the_perfect_film_eV": 1.41, "shift_with_the_hole_eV": {"r²SCAN": 1.85, "LAK": 1.99, "HSE06": 1.88}}, {"line": "Ga 2p of atom 58", "is": "the most changed metal within 4 Å", "neighbours": "O at 1.87, 1.89, 1.92, 1.94 and 2.02 Å; nearest metal Ga at 3.05 Å", "from_the_defect_Å": 2.59, "in_the_perfect_film": "O at 1.91, 1.91, 1.92, 1.95 and 1.98 Å; nearest metal In at 3.10 Å", "moved_from_there_Å": 0.1, "initial-state_shift_in_r²SCAN_eV": 0.3, "of_which_the_change_from_the_perfect_film_eV": 0.34, "shift_with_the_hole_eV": {"r²SCAN": 0.33, "LAK": 0.38, "HSE06": 0.34}}], "other_atoms_within_4_Å": {"columns": "the atom (and its neighbours), its distance from the defect in Å, its initial-state shift in r²SCAN, and the change in that from the perfect film, in eV", "rows": ["O 146 (Ga2Zn, was InGa2Zn) 1.68 0.27 0.18", "Ga 49 (4 O) 2.36 0.30 0.09", "O 141 (In2GaZn) 2.47 0.27 0.07", "O 148 (InGa3, was Ga3) 2.56 0.40 0.12", "Ga 53 (4 O) 2.57 0.18 0.17", "In 16 (6 O) 2.65 0.55 0.23", "O 97 (In2Ga2) 2.74 0.59 0.20", "In 18 (6 O, was 5 O) 2.86 0.30 0.29", "In 26 (5 O, was 6 O) 2.92 0.43 0.05", "O 136 (InGaZn) 3.02 -0.03 0.15", "O 152 (In2Ga) 3.22 -0.21 0.16", "Ga 57 (5 O) 3.24 0.17 0.15", "O 160 (In4) 3.24 -0.12 0.13", "O 96 (In2Ga2) 3.31 0.75 0.15", "O 122 (Ga2Zn) 3.32 0.63 0.08", "O 140 (In3Ga) 3.40 0.11 0.21", "Zn 62 (5 O) 3.55 -0.20 0.14", "O 92 (In2GaZn) 3.86 0.25 0.26"]}, "initial-state_shifts_in_r²SCAN_of_the_cell's_101_O_other_than_a_hydroxyl's": {"mean_change_from_the_perfect_film_of_the_11_within_4_Å_eV": 0.16, "greatest_eV": {"here": 0.75, "at_the_same_sites_in_the_perfect_film": 0.74}, "number_over_+0.8_eV": {"here": 0, "at_the_same_sites_in_the_perfect_film": 0}}, "rough_addition_to_the_shifts_beside_the_defect_if_it_were_alone,_with_no_background_or_free_carriers,_as_a_point_charge_in_the_film's_calculated_static_permittivity_eV": 0.18, "mean_seconds_for_one_hole_on_16_vCPUs,_with_the_last_two_starting_from_r²SCAN's_orbitals": {"the start in PBEsol": 220, "r²SCAN": 320, "LAK": 442, "HSE06": 2663}, "run_times": ["r²SCAN ground state, with core levels and field gradients, in VASP, 2 runs (174 to 175 atoms): 607 to 928 s each on 16 vCPUs (AMD EPYC).", "single points with a core hole in r²SCAN, then LAK, then HSE06, in VASP, 2 runs (175 atoms): 3,529 to 3,766 s each on 16 vCPUs (AMD EPYC).", "LAK ground state, with core levels and field gradients, in VASP (175 atoms): 746 s on 16 vCPUs (Intel Xeon).", "HSE06 ground state, with core levels and field gradients, in VASP (175 atoms): 4,700 s on 16 vCPUs (AMD EPYC)."]}